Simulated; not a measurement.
{"material": "Re₂P on β-Ga₂O₃(100)", "family": "contacts to zinc oxide and gallium oxide", "design": {"semiconductor": "beta-Ga2O3", "face": "(100)", "contact": "Re2P"}, "name": "Re₂P on β-Ga₂O₃(100)", "semiconductor": "beta-Ga2O3", "semiconductor_face": "(100)", "contact": "Re2P", "contact_structure": "relaxed from COD 9009204", "contact_space_group": "Pnma", "spin": "none, so any magnetic order is left out", "terminating_element": null, "segregated_element": null, "method": "Periodic cells of alternating semiconductor and contact, each with two interfaces and its own orientation of the contact, which takes the strain. The learned potential PET-MAD chose each cell's endings and arrangement. The DFT code then relaxed all but the semiconductor's middle in r²SCAN (PAW, 480 eV). A barrier joins r²SCAN's Fermi level to the bulk's HSE06 band edges through the electrostatic potential in that middle. It and the interface energy are means of the cell's two interfaces. The interface energy is against the bulk semiconductor and the strained contact, whose strain energy is the learned potential's, at the chemical potentials given, which are in the middle of any range that is left free, and against the pure element for any added atoms. That with no reservoir has each cell at the potentials that favour it least, of those that the two crystals allow. A relaxation has settled once its forces are under 0.12 eV/Å and the next step promises under 0.03 eV, or once they are under 0.35 eV/Å and two steps have gained under 0.03 eV.", "check_against_measurements": {"summary": "This method failed its comparison with measurements on such contacts. Against published electron barriers of 28 contacts on ZnO and β-Ga₂O₃, it was 0.57 eV off (root mean square), and 0.28 eV too low on average. The difference between two contacts was 0.75 eV off, which is worse than the 0.25 eV of predicting none, as it makes barriers vary with the metal far more than measured ones do. Compounds and interface energies are unchecked. That comparison came before the search was made to favour stoichiometric faces, and a rerun of most of its cases was still worse than predicting none. The calculated gaps of ZnO and β-Ga₂O₃ are only 2.50 and 4.19 eV, against a measured 3.35 (as quoted in Allen's thesis, University of Canterbury, 2008) and 4.88 (as quoted by Mock et al., Physical Review B 96, 245205, 2017), so hole barriers are probably too low. So these values are this method's, and aren't known to be a real contact's.", "properties": {}}, "notes": ["with one cell, the barrier is that of the arrangement found, and another search could give a different one", "every interface is clean and at 0 K; the search lets the outer 3 to 4 Å of each crystal mix, which for a reactive metal can take up most or all of the contact, as that may be only 11 Å thick", "the search is short and can miss the lowest arrangement, and the barriers have no image lowering or band bending", "the k-mesh is shifted to leave out the zone's centre, so states at a band's very edge aren't sampled; a negative barrier means that the Fermi level lies in the band, and its size is rough", "in choosing the cells, any more or less O than a stoichiometric face has was priced at whichever end of the semiconductor's range of chemical potentials favours it least"], "caution": "Some of these results are doubtful; see the notes after them.", "electron_barrier_eV": 0.96, "hole_barrier_eV": 3.23, "hse06_band_gap_eV": 4.19, "interface_energy_J_per_m2": 2.23, "interface_energy_with_no_reservoir_J_per_m2": 2.44, "values_are": "means over the cells", "cells_without_a_result": 0, "barrier_standard_error_eV": 1.12, "barrier_standard_error_is": "from the difference between a cell's two interfaces", "chemical_potentials_against_the_elements_eV": {"Ga": -2.61, "O": -1.74, "Re": -0.23, "P": -0.46}, "cells": [{"contact_face": "(001)", "contact_strains_percent": [5.1, 3.2], "area_angstrom2": 35.3, "formula": "Ga32O48P17Re30", "electron_barrier_eV": 0.96, "hole_barrier_eV": 3.23, "interface_energy_J_per_m2": 2.23, "rough_electron_barriers_at_the_semiconductors_upper_and_lower_faces_from_the_field_in_its_middle_eV": [-0.16, 2.07], "k_mesh": [6, 4, 1], "largest_force_eV_per_angstrom": 0.041, "relaxation_settled": true, "thickest_mixed_layer_angstrom": 0.0, "contact_atoms": 47, "contact_atoms_over_3.6_angstrom_from_the_semiconductors": 38, "structure_from_the_learned_potential": {"lattice_angstrom": [[0.0, 5.808, 0.0], [-6.077, 0.0, 0.0], [1.516, 1.626, 44.425]], "species": ["Re", "Re", "P", "P", "Re", "Re", "Re", "Re", "P", "P", "P", "O", "O", "O", "O", "Ga", "Ga", "Ga", "Ga", "O", "O", "O", "O", "Ga", "Ga", "Ga", "Ga", "O", "O", "O", "O", "O", "O", "O", "O", "Ga", "Ga", "Ga", "Ga", "O", "O", "O", "O", "Ga", "Ga", "Ga", "Ga", "O", "O", "O", "O", "O", "O", "O", "O", "Ga", "Ga", "Ga", "Ga", "O", "O", "O", "O", "Ga", "Ga", "Ga", "Ga", "O", "O", "O", "O", "O", "O", "O", "O", "Ga", "Ga", "Ga", "Ga", "O", "O", "O", "O", "Ga", "Ga", "O", "O", "Ga", "Ga", "O", "O", "Re", "Re", "P", "P", "Re", "Re", "Re", "Re", "P", "P", "Re", "Re", "Re", "Re", "P", "P", "Re", "Re", "Re", "Re", "P", "P", "Re", "Re", "Re", "Re", "P", "P", "Re", "Re", "Re", "Re", "P", "P", "Re", "Re"], "cartesian_positions_angstrom": [[-3.039, 2.134, -16.756], [-6.076, 2.088, -16.705], [-0.002, 5.382, -16.585], [-3.04, 5.701, -15.85], [-4.599, 3.989, -15.275], [-1.479, 3.987, -15.275], [-4.576, 1.282, -14.604], [-1.498, 1.277, -14.606], [-6.075, 5.484, -13.617], [-3.035, 2.822, -13.6], [0.0, 2.906, -13.563], [-1.515, 1.663, -10.972], [-4.558, 1.663, -10.972], [-1.52, 4.22, -10.937], [-4.557, 4.221, -10.939], [-3.039, 2.949, -10.773], [-6.077, 2.949, -10.758], [-1.517, 0.047, -10.044], [-4.556, 0.047, -10.045], [-3.037, 0.059, -8.999], [-6.075, 0.059, -8.998], [-3.038, 2.912, -8.846], [-6.076, 2.912, -8.839], [-1.52, 2.94, -7.815], [-4.555, 2.94, -7.815], [-3.038, 5.754, -7.051], [0.0, 5.753, -7.051], [-1.519, 4.551, -6.95], [-4.556, 4.55, -6.95], [-1.519, 1.344, -6.863], [-4.557, 1.344, -6.863], [-3.038, 0.159, -5.039], [0.0, 0.158, -5.04], [-3.038, 2.77, -4.931], [0.0, 2.77, -4.931], [-1.519, 1.561, -4.864], [-4.557, 1.561, -4.864], [-3.038, 4.38, -4.054], [0.0, 4.38, -4.054], [-1.519, 4.423, -3.02], [-4.557, 4.423, -3.02], [-1.519, 1.426, -2.931], [-4.557, 1.426, -2.931], [0.0, 1.469, -1.897], [-3.038, 1.469, -1.897], [-1.519, 4.288, -1.087], [-4.557, 4.288, -1.087], [0.0, 3.079, -1.02], [-3.038, 3.079, -1.02], [0.0, 5.69, -0.913], [-3.038, 5.69, -0.913], [-1.519, 4.504, 0.913], [-4.557, 4.504, 0.913], [-1.519, 1.308, 1.02], [-4.557, 1.308, 1.02], [0.0, 0.099, 1.087], [-3.038, 0.099, 1.087], [-1.519, 2.918, 1.897], [-4.557, 2.918, 1.897], [0.0, 2.961, 2.931], [-3.038, 2.961, 2.931], [0.0, 5.772, 3.02], [-3.038, 5.772, 3.02], [-4.557, 0.006, 4.054], [-1.519, 0.006, 4.054], [0.0, 2.826, 4.864], [-3.038, 2.826, 4.864], [-4.557, 1.616, 4.931], [-1.519, 1.616, 4.931], [-4.557, 4.24, 5.076], [-1.519, 4.24, 5.076], [0.0, 3.043, 6.906], [-3.038, 3.042, 6.906], [-0.001, 5.653, 7.057], [-3.038, 5.653, 7.057], [-4.558, 4.446, 7.033], [-1.52, 4.446, 7.033], [0.001, 1.471, 7.891], [-3.036, 1.471, 7.892], [-4.556, 1.516, 8.956], [-1.518, 1.516, 8.958], [-4.558, 4.289, 9.005], [-1.52, 4.288, 9.006], [-3.039, 4.364, 9.998], [-0.0, 4.364, 9.998], [-3.037, 0.17, 10.885], [-6.074, 0.17, 10.884], [-4.557, 1.379, 10.884], [-1.519, 1.378, 10.889], [-6.076, 2.776, 11.024], [-3.041, 2.776, 11.024], [-0.001, 2.732, 13.15], [-3.04, 2.732, 13.15], [-0.001, 5.048, 13.522], [-3.04, 5.048, 13.522], [-1.52, 0.866, 14.329], [-4.558, 0.866, 14.33], [-1.522, 3.787, 15.168], [-4.56, 3.787, 15.168], [-0.004, 2.354, 16.316], [-3.042, 2.355, 16.316], [-0.004, 5.729, 16.583], [-3.042, 5.729, 16.583], [-1.521, 3.682, 17.887], [-4.559, 3.683, 17.888], [-1.523, 1.228, 18.256], [-4.561, 1.228, 18.257], [-0.004, 5.594, 19.323], [-3.04, 5.594, 19.323], [-0.002, 2.681, 20.054], [-3.044, 2.681, 20.054], [-1.524, 4.143, 21.117], [-4.562, 4.136, 21.134], [-1.522, 0.783, 21.493], [-4.561, 0.784, 21.488], [-0.001, 2.816, 22.781], [-3.047, 2.816, 22.781], [-0.007, 5.269, 23.144], [-3.043, 5.269, 23.143], [-1.525, 0.912, 24.224], [-4.563, 0.923, 24.204], [-1.523, 3.818, 24.933], [-4.561, 3.827, 24.983], [-0.034, 2.357, 26.035], [-3.013, 2.358, 26.037], [0.005, 5.712, 26.374], [-3.05, 5.712, 26.374]]}, "structure_relaxed_in_r2scan": {"lattice_angstrom": [[0.0, 5.808, 0.0], [-6.077, 0.0, 0.0], [1.517, 1.677, 44.446]], "species": ["Re", "Re", "P", "P", "Re", "Re", "Re", "Re", "P", "P", "P", "O", "O", "O", "O", "Ga", "Ga", "Ga", "Ga", "O", "O", "O", "O", "Ga", "Ga", "Ga", "Ga", "O", "O", "O", "O", "O", "O", "O", "O", "Ga", "Ga", "Ga", "Ga", "O", "O", "O", "O", "Ga", "Ga", "Ga", "Ga", "O", "O", "O", "O", "O", "O", "O", "O", "Ga", "Ga", "Ga", "Ga", "O", "O", "O", "O", "Ga", "Ga", "Ga", "Ga", "O", "O", "O", "O", "O", "O", "O", "O", "Ga", "Ga", "Ga", "Ga", "O", "O", "O", "O", "Ga", "Ga", "O", "O", "Ga", "Ga", "O", "O", "Re", "Re", "P", "P", "Re", "Re", "Re", "Re", "P", "P", "Re", "Re", "Re", "Re", "P", "P", "Re", "Re", "Re", "Re", "P", "P", "Re", "Re", "Re", "Re", "P", "P", "Re", "Re", "Re", "Re", "P", "P", "Re", "Re"], "cartesian_positions_angstrom": [[-3.037, 2.157, -16.796], [-6.076, 2.061, -16.754], [0.001, 5.422, -16.616], [-3.037, 5.723, -15.893], [-4.625, 3.991, -15.359], [-1.449, 3.991, -15.359], [-4.579, 1.305, -14.656], [-1.496, 1.305, -14.656], [-6.076, 5.411, -13.696], [-3.037, 2.831, -13.622], [0.001, 2.949, -13.612], [-1.513, 1.666, -10.955], [-4.566, 1.665, -10.957], [-1.518, 4.211, -10.918], [-4.561, 4.212, -10.92], [-3.04, 2.944, -10.777], [-6.077, 2.946, -10.734], [-1.52, 0.043, -10.046], [-4.559, 0.044, -10.047], [-3.039, 0.06, -8.989], [-6.078, 0.057, -8.987], [-3.039, 2.909, -8.841], [-6.078, 2.91, -8.821], [-1.526, 2.944, -7.815], [-4.553, 2.944, -7.816], [-3.04, 5.758, -7.052], [-0.001, 5.755, -7.052], [-1.522, 4.553, -6.935], [-4.557, 4.553, -6.936], [-1.522, 1.343, -6.854], [-4.557, 1.343, -6.855], [-3.038, 0.166, -5.02], [0.0, 0.166, -5.023], [-3.038, 2.77, -4.931], [0.0, 2.77, -4.931], [-1.519, 1.561, -4.864], [-4.557, 1.561, -4.864], [-3.038, 4.38, -4.054], [0.0, 4.38, -4.054], [-1.519, 4.423, -3.02], [-4.557, 4.423, -3.02], [-1.519, 1.426, -2.931], [-4.557, 1.426, -2.931], [0.0, 1.469, -1.897], [-3.038, 1.469, -1.897], [-1.519, 4.288, -1.087], [-4.557, 4.288, -1.087], [0.0, 3.079, -1.02], [-3.038, 3.079, -1.02], [0.0, 5.69, -0.913], [-3.038, 5.69, -0.913], [-1.519, 4.504, 0.913], [-4.557, 4.504, 0.913], [-1.519, 1.308, 1.02], [-4.557, 1.308, 1.02], [0.0, 0.099, 1.087], [-3.038, 0.099, 1.087], [-1.519, 2.918, 1.897], [-4.557, 2.918, 1.897], [0.0, 2.961, 2.931], [-3.038, 2.961, 2.931], [0.0, 5.772, 3.02], [-3.038, 5.772, 3.02], [-4.557, 0.006, 4.054], [-1.519, 0.006, 4.054], [0.0, 2.826, 4.864], [-3.038, 2.826, 4.864], [-4.557, 1.616, 4.931], [-1.519, 1.616, 4.931], [-4.558, 4.231, 5.054], [-1.519, 4.231, 5.054], [0.0, 3.034, 6.88], [-3.039, 3.034, 6.88], [0.0, 5.646, 7.019], [-3.039, 5.646, 7.019], [-4.558, 4.436, 7.035], [-1.519, 4.437, 7.035], [0.001, 1.456, 7.887], [-3.04, 1.456, 7.887], [-4.558, 1.502, 8.93], [-1.52, 1.502, 8.926], [-4.558, 4.267, 8.982], [-1.52, 4.267, 8.981], [-3.038, 4.319, 9.986], [-0.001, 4.319, 9.986], [-3.037, 0.146, 10.815], [-6.078, 0.146, 10.815], [-4.558, 1.334, 10.891], [-1.52, 1.337, 10.88], [-6.08, 2.732, 11.009], [-3.036, 2.732, 11.009], [-0.001, 2.84, 13.138], [-3.04, 2.84, 13.138], [-0.002, 5.179, 13.437], [-3.038, 5.179, 13.437], [-1.52, 1.006, 14.217], [-4.558, 1.01, 14.209], [-1.52, 3.906, 15.092], [-4.558, 3.908, 15.092], [-0.001, 2.467, 16.219], [-3.039, 2.467, 16.219], [-0.003, 5.819, 16.57], [-3.038, 5.819, 16.57], [-1.52, 3.821, 17.83], [-4.559, 3.828, 17.826], [-1.52, 1.352, 18.193], [-4.559, 1.359, 18.203], [-0.003, 5.702, 19.269], [-3.038, 5.702, 19.269], [-0.005, 2.782, 20.015], [-3.036, 2.782, 20.015], [-1.52, 4.257, 21.072], [-4.559, 4.238, 21.09], [-1.52, 0.9, 21.489], [-4.559, 0.889, 21.47], [0.005, 2.91, 22.711], [-3.046, 2.91, 22.711], [-0.004, 5.374, 23.125], [-3.036, 5.373, 23.126], [-1.52, 1.005, 24.242], [-4.559, 1.041, 24.188], [-1.52, 3.912, 24.902], [-4.559, 3.961, 24.943], [-0.017, 2.447, 25.971], [-3.024, 2.447, 25.971], [0.048, 5.793, 26.343], [-3.089, 5.793, 26.343]]}}], "notes_on_the_results": {"notes": ["at electron barriers under 0.31 eV the Fermi level is inside r²SCAN's own conduction band, whose electrons may hold the barrier up", "the search could add or remove atoms at the chemical potentials given, as if from a reservoir, and the interface energy includes what that gained; had the two crystals been their only source, with pure elements left over, the same cells would give 2.44 J/m², or less if those elements reacted in turn", "the valence edge is the highest level on the k-mesh, without spin–orbit coupling, so the gap and the hole barrier may be a little over this method's converged values"]}, "run_times": ["structure search with the learned potential PET-MAD (127 atoms): 656 s on 16 vCPUs (AMD EPYC).", "r²SCAN relaxation (127 atoms): 783 s on 16 vCPUs (Intel Xeon).", "r²SCAN single point (127 atoms): 535 s on 16 vCPUs (Intel Xeon)."]}